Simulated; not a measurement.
{"formula": "SrCu6Al6", "space_group": "Immm", "property": "optical response and colour of a metal", "method": {"name": "r²SCAN", "program": "dft", "known_error": "In our tests on 21 metals, its reflectance near 633 nm missed the measured one by 4 percentage points in the median, but by 19 to 28 in copper, TiN and AuAl₂, and in an earlier test by 38 in VN."}, "notes": ["The spectrum is that of independent particles, without local fields or spin–orbit coupling. The free electrons' damping isn't calculated, but taken as 0.1 eV. The transitions between bands are smeared by 0.1 eV, and their lifetimes, which would smooth peaks and dips, are left out.", "A reflectance is a flat surface's at normal incidence, and the colour is that of its mirror reflection in daylight. They and ε are means over polarisations. The film is free-standing and has that mean ε, and the sunlight is AM1.5G. The sphere is far smaller than the wavelength, and a value for a range is a mean over photon energy. The dip is the lowest clear local minimum from 390 to 750 nm, and its place is only rough.", "r²SCAN puts the filled d bands of Cu too high, so any transitions from them begin too low, in a true metal by some tenths of an eV.", "The lowest plasmon is taken as the first energy at which ε₁ rises through zero with an ε₂ under 2, or under 5 if that zero is sharp. The strongest peak of energy loss can lie far higher. Over 8 eV ε₁ often grazes zero, so the plasmon can be many eV wide, and another zero could have counted. Its energy hasn't been tested against measurement."], "values": {"unscreened_plasma_energy_of_free_electrons_eV": 5.06, "least_unscreened_plasma_energy_over_polarisations_eV": 4.57, "polarisation_of_plasmon_and_onset": "along a", "lowest_plasmon_eV": 14.41, "interband_onset_eV": null, "reflectance_percent": {"450 nm": 59, "550 nm": 58, "633 nm": 58, "650 nm": 60}, "permittivity_at_633_nm": {"ε1": -3.4, "ε2": 19}, "dip_in_reflectance": {"wavelength_nm": 480, "reflectance_percent": 56}, "interband_ε2": {"0.5 eV": 85, "0.75 eV": 48, "1 eV": 36, "1.25 eV": 34, "1.5 eV": 27, "2 eV": 19, "3 eV": 16, "5 eV": 6.4}, "plasmonic_quality_−ε1/ε2_at_633_nm": 0.18, "colour_CIELAB": {"L*": 81, "a*": 0, "b*": 0, "C*": 1}, "sunlight_absorbed_by_an_opaque_piece_percent": 34, "daylight_through_a_10_nm_film_percent": 21, "width_of_hyperbolic_range_eV": 0.0, "absorption_of_a_small_sphere_in_water_um2_per_um3": {"400 to 700 nm": 14, "700 to 1350 nm": 4.2}, "mean_interband_ε2_from_800_to_2500_nm": 42}, "structure": {"cell": {"a": 5.02, "b": 8.691, "c": 8.831}, "sites": [["Sr", "2a", 0, 0, 0], ["Cu", "4h", 0, 0.2636, 0.5], ["Cu", "8k", 0.25, 0.25, 0.25], ["Al", "4g", 0, 0.3491, 0], ["Al", "4i", 0, 0, 0.3525], ["Al", "4j", 0.5, 0, 0.2129]], "relaxed_in": "r²SCAN", "starting_structure": "a calculated one from the Alexandria database"}, "ground_state": {"method": "r²SCAN", "program": "dft", "energy_above_hull_meV_per_atom": 78, "magnetic_order": "none"}, "notes_on_the_results": {"notes": ["The free electrons' plasma energy is 5.06 eV (5.8 along a, 4.7 along b and 4.6 along c). The plasmon is given for light polarised along a, where the crystal conducts best. With the transitions between bands, the lowest plasmon lies at 14.41 eV, where that polarisation's ε₁ rises through zero and ε₂, with the free electrons' part, is 0.68.", "For light polarised along a, the ε₂ of the transitions between bands is already over 1 at 0.3 eV, the lowest energy that is looked at, so no onset is given. A clear window, in which it stays under 1 just above the plasmon, is looked for only where the plasmon lies under 5 eV.", "At 633 nm, by axis, ε is −6.7 + 15i along a, 2.6 + 25i along b and −6.1 + 17i along c. Depending on the polarisation, it reflects 60% along a, 56% along b and 59% along c, a contrast of 4 points.", "The absorption of a small sphere of it in water has no strong, clear peak between 0.5 and 5 eV, but rises to 82 μm² per μm³ by 5 eV. The sphere's plasmon needs ε₁ near −3.5 and a small ε₂.", "From 1.84 eV to 2.21 eV, ε₁ is negative for one polarisation and positive for another. But to count as hyperbolic it has to be larger in size than ε₂ in both, and no such range is 0.05 eV wide. Within that stretch it comes nearest at 2.00 eV, where ε is −6.1 + 15i along a, 2.8 + 26i along b and −5.1 + 17i along c."]}, "run_times": {"this_property": ["r²SCAN single point with independent-particle optics (13 atoms, 320 k-points, 80-point k-mesh for the optics, 138 bands, k·p interpolation between the k-points): 1.8 min on 4 vCPUs (AMD EPYC)."]}}